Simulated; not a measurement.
{"formula": "YZn11Ga", "space_group": "C2/m", "property": "electric field gradients and quadrupole couplings", "method": {"name": "r²SCAN", "program": "dft", "known_error": "In our tests on 74 crystals, 83 quadrupole couplings of various elements lay typically 10% from the measured ones, and within 25% four times in five, though small ones can be far off."}, "notes": ["The gradients are for atoms at rest. Vzz is the tensor's principal value of largest size. A coupling is the size of eQVzz/h, for the isotope's tabulated quadrupole moment Q (Stone, IAEA, INDC(NDS)-0833, 2021). A site's number counts its element's sites in the structure's order.", "At Y, Zn1, Zn2, Zn3 and Zn4, a coarser mesh of k-points may change the gradient by up to a quarter, or by 0.04 × 10²¹ V/m² where it is small."], "caution": "Some of these results are doubtful; see the notes after them.", "values": {"sites": {"Y": {"Vzz_1e21_V_per_m2": 1.55, "asymmetry": 0.31}, "Zn1": {"Vzz_1e21_V_per_m2": -1.98, "asymmetry": 0.34, "isotope": "67Zn", "quadrupole_coupling_size_MHz": 5.85, "highest_NQR_line_MHz": 1.72}, "Zn2": {"Vzz_1e21_V_per_m2": -1.29, "asymmetry": 0.71, "isotope": "67Zn", "quadrupole_coupling_size_MHz": 3.81, "highest_NQR_line_MHz": 1.06}, "Zn3": {"Vzz_1e21_V_per_m2": 1.44, "asymmetry": 0.6, "isotope": "67Zn", "quadrupole_coupling_size_MHz": 4.26, "highest_NQR_line_MHz": 1.21}, "Zn4": {"Vzz_1e21_V_per_m2": -4.07, "asymmetry": 0.87, "isotope": "67Zn", "quadrupole_coupling_size_MHz": 12.0, "highest_NQR_line_MHz": 3.24}, "Ga": {"Vzz_1e21_V_per_m2": -2.35, "asymmetry": 0.39, "Vzz_axis": "at 44° to its shortest bond (to Zn)", "isotope": "69Ga", "quadrupole_coupling_size_MHz": 9.72, "highest_NQR_line_MHz": 4.98}}}, "structure": {"cell": {"a": 5.214, "b": 12.365, "c": 6.696, "beta": 112.91}, "sites": [["Y", "2a", 0, 0, 0], ["Zn", "2c", 0, 0, 0.5], ["Zn", "4e", 0.25, 0.25, 0], ["Zn", "8j", 0.1118, 0.3903, 0.2166], ["Zn", "8j", 0.1665, 0.1789, 0.3538], ["Ga", "2d", 0, 0.5, 0.5]], "relaxed_in": "r²SCAN", "starting_structure": "a calculated one from the Alexandria database"}, "ground_state": {"method": "r²SCAN", "program": "dft", "energy_above_hull_meV_per_atom": 21, "magnetic_order": "none"}, "notes_on_the_results": {"notes": ["By Löwdin's projections, Ga's p orbital along the axis of Vzz holds 1.20 electrons, and the two across it 1.18 each on average. These counts move charge from anions to cations, so they compare only between sites with like neighbours, and to about 0.03 electron. In our tests an imbalance of under 0.2 electron followed the gradient poorly.", "Where the asymmetry is near 1, Vzz's sign and axis say little."]}, "run_times": {"this_property": ["r²SCAN single point with electric field gradients, 2 runs (13 atoms): 17 s (450 k-points) and 24 s (960 k-points) on 16 vCPUs (AMD EPYC).", "r²SCAN single point (13 atoms, 450 k-points): 23 s on 16 vCPUs (AMD EPYC).", "Together these used 17 vCPU-minutes."]}}